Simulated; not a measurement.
{"series": "Permittivity and gap: anatase TiO₂ with 1 Sc for Ti in 16 formula units, made neutral, in the lowest arrangement found, stress-free", "what_changes": "what makes it neutral", "about": "These values are gathered from the members' own records, and the series may have further members that aren't given here. A pair of members is compared in the methods that have both. The methods disagree on it if two put it in opposite orders, each by more than any stated margin, and it's otherwise too close to tell if one is within that margin. Signs are counted likewise. A percentage is null where the mean size is within the margin. Agreement between methods doesn't show that they're right.", "quantities": [{"quantity": "1000 over the mean static permittivity", "methods_and_checks": ["DFT in VASP at 0 K, in small ordered cells, from structures that the learned potential PET-MAD proposed. Each functional has its own relaxations. A ferroelectric cell's permittivity is that of one frozen domain. So a dopant or strain that makes it more polar can lower it here, and yet raise it at room temperature, by bringing the Curie point nearer. No such permittivity has a check against measurements. Of the checks against measurements that bear on such cells, r²SCAN+rVV10 passed 1 and missed 3, as the members' records say. It missed the check of changes with doping and alloying. A doped cell is one arrangement in one shape of cell, either of which can decide the sign of a change."], "agreement": {"margin": 0.4, "all methods": {"on_each_pair's_order": {"agree": 21, "disagree": 3, "too_close_to_tell": 4}}, "PBEsol against r²SCAN+rVV10": {"on_each_pair's_order": {"agree": 26, "disagree": 0, "too_close_to_tell": 2}, "mean_difference": -2.64, "mean_absolute_difference_as_percent_of_the_mean_size": 13.4}}}, {"quantity": "the permittivity between fields of ±1 MV/cm along the most polarisable axis", "methods_and_checks": ["DFT in VASP at 0 K, in small ordered cells, from structures that the learned potential PET-MAD proposed. Each functional has its own relaxations. Of the checks against measurements that bear on such cells, r²SCAN+rVV10 passed none and missed 1, as the members' records say. A doped cell is one arrangement in one shape of cell, either of which can decide the sign of a change."], "agreement": {"margin": 1.9, "all methods": {"on_each_pair's_order": {"agree": 16, "disagree": 4, "too_close_to_tell": 8}}, "PBEsol against r²SCAN+rVV10": {"on_each_pair's_order": {"agree": 22, "disagree": 0, "too_close_to_tell": 6}, "mean_difference": 6.84, "mean_absolute_difference_as_percent_of_the_mean_size": 10.7}}}, {"quantity": "the gap, in eV", "methods_and_checks": ["DFT in VASP at 0 K, in small ordered cells, from structures that the learned potential PET-MAD proposed. Each functional has its own relaxations, but for the hybrids and any G₀W₀, which are on the r²SCAN+rVV10 structures. Of the checks against measurements that bear on such cells, HSE06 passed 1 and missed none, as the members' records say. A doped cell is one arrangement in one shape of cell, either of which can decide the sign of a change."], "agreement": {"margin": 0.02, "all methods": {"on_each_pair's_order": {"agree": 17, "disagree": 2, "too_close_to_tell": 9}}, "PBEsol against r²SCAN+rVV10": {"on_each_pair's_order": {"agree": 23, "disagree": 0, "too_close_to_tell": 5}, "mean_difference": -0.38, "mean_absolute_difference_as_percent_of_the_mean_size": 15.0}, "HSE06 against r²SCAN+rVV10": {"on_each_pair's_order": {"agree": 23, "disagree": 0, "too_close_to_tell": 5}, "mean_difference": 1.15, "mean_absolute_difference_as_percent_of_the_mean_size": 45.4}, "dielectric-dependent hybrid against r²SCAN+rVV10": {"on_each_pair's_order": {"agree": 19, "disagree": 0, "too_close_to_tell": 9}, "mean_difference": 1.03, "mean_absolute_difference_as_percent_of_the_mean_size": 40.8}}}]}